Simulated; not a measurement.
{"formula": "CsIF6", "space_group": "R-3", "property": "refractive index and optical absorption", "method": {"name": "r²SCAN by independent particles, moved to HSE06's gap, without excitons, local fields, phonons or spin–orbit coupling", "program": "dft", "known_error": "In our tests on 54 crystals with direct gaps over 1.2 eV, it missed the refractive index measured below the gap by 3% on average, while Abbe numbers were about a quarter too high, and absorption near the edge was often only half the measured."}, "notes": ["The onsets rest on HSE06's gap, which is too narrow in such halides, and leave out excitons, which lower a real edge and so take back part of that error. In our tests on five, that gap lay from 1.5 eV under the measured edge of absorption to 0.3 above it.", "Coordinates of k are in the reciprocal axes of the conventional cell.", "The remaining notes are on the crystal's structure and ground state.", "The gap of a halide in r²SCAN is typically 25 to 35% too narrow, by our tests.", "With spin–orbit coupling a gap in r²SCAN is usually too narrow, so it needn't be nearer the real one than the gap without."], "caution": "Some of these results are doubtful; see the notes after them.", "structure": {"cell": {"a": 7.993, "c": 8.201}, "sites": [["Cs", "3a", 0, 0, 0], ["I", "3b", 0, 0, 0.5], ["F", "18f", 0.0512, 0.2216, 0.645]], "relaxed_in": "r²SCAN", "starting_structure": "a calculated one from the Alexandria database"}, "values": {"refractive_index_at_long_wavelengths": 1.65, "electronic_permittivity": 2.71, "refractive_index_at_589_nm": 1.68, "refractive_index_at_589_nm_by_polarisation": {"across c": 1.68, "along c": 1.69}, "birefringence_at_long_wavelengths": 0.011, "birefringence_at_589_nm": 0.008, "abbe_number": 27, "onset_of_direct_absorption_at_1_per_μm_eV": 5.29, "onset_above_band_gap_eV": 0.0, "onset_of_direct_absorption_at_10_per_μm_eV": 5.32, "direct_absorption_at_589_nm_per_μm": 0, "efficiency_of_an_ideal_solar_cell_0.5_μm_thick_by_direct_absorption_percent": 0.0}, "ground_state": {"method": "r²SCAN", "program": "dft", "energy_above_hull_meV_per_atom": 13, "magnetic_order": "none"}, "notes_on_the_results": {"notes": ["Every transition is moved up by 0.88 eV, which makes the least direct gap 5.29 eV, as in HSE06. That is also its band gap.", "The transition across r²SCAN's least direct gap, at the zone-boundary point k = (0.5, 0, 0.5), is allowed: its Kane energy 2|p|²/m is 1.12 eV, as a mean over polarisations (1.6 across c and 0.11 along c).", "The polarisations' onsets lie close together: their spread, from where one reaches 1 per μm to where all do, is 0.02 eV.", "Up to 12 eV, the mean ε₂, smoothed by 0.1 eV, has peaks of 7.4 at 5.6 eV, 2.4 at 8.0 eV, 7.4 at 9.4 eV and 0.33 at 11.5 eV.", "Spin–orbit coupling, which is left out, narrows the least direct gap by 0.45 eV, and may move the onsets by as much."]}, "run_times": {"this_property": ["HSE06 single point with band energies (8 atoms, 54 k-points, bands at 3 k-points): 17 s on 16 vCPUs (Intel Xeon).", "r²SCAN single point with independent-particle optics (8 atoms, 128 k-points, 65 bands, k·p interpolation between the k-points): 25 s on 4 vCPUs (Intel Xeon).", "r²SCAN single point with independent-particle optics (8 atoms, 128 k-points, 1 k-point for the optics, 17 empty bands): 11 s on 4 vCPUs (Intel Xeon).", "Together these used 6.9 vCPU-minutes."]}}